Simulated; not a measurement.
{"formula": "Cu2Ti3O8", "space_group": "C2/m", "property": "refractive index and optical absorption", "method": {"name": "r²SCAN by independent particles, moved to HSE06's gap, without excitons, local fields, phonons or spin–orbit coupling", "program": "dft", "known_error": "We have no test on magnets, and in our tests on 54 other crystals with direct gaps over 1.2 eV, it missed the refractive index measured below the gap by 3% on average."}, "notes": ["The onsets share the error of HSE06's gap. In our tests on nine magnetic oxides of copper, HSE06's gap was always wider than the measured one, by 1.4 eV on average.", "Coordinates of k are in the reciprocal axes of the conventional cell.", "The remaining notes are on the crystal's structure and ground state.", "r²SCAN can choose the wrong magnetic order, or give one to a crystal that really has none."], "caution": "Some of these results are doubtful; see the notes after them.", "values": {"refractive_index_at_long_wavelengths": 2.23, "electronic_permittivity": 4.95, "refractive_index_at_589_nm": 2.3, "refractive_index_at_589_nm_by_polarisation": {"at 25° from c": 2.23, "at 35° from a": 2.28, "along b": 2.4}, "birefringence_at_long_wavelengths": 0.143, "birefringence_at_589_nm": 0.168, "abbe_number": 21, "onset_of_direct_absorption_at_1_per_μm_eV": 3.74, "onset_above_band_gap_eV": 0.14, "onset_of_direct_absorption_at_10_per_μm_eV": 4.17, "direct_absorption_at_589_nm_per_μm": 0, "efficiency_of_an_ideal_solar_cell_0.5_μm_thick_by_direct_absorption_percent": 0.4}, "structure": {"cell": {"a": 9.653, "b": 5.802, "c": 5.111, "beta": 99.87}, "sites": [["Cu", "4i", 0.2796, 0, 0.9476], ["Ti", "2a", 0, 0, 0], ["Ti", "4h", 0, 0.263, 0.5], ["O", "4i", 0.0989, 0, 0.3549], ["O", "4i", 0.3956, 0, 0.6197], ["O", "8j", 0.1223, 0.2313, 0.8634]], "relaxed_in": "r²SCAN", "starting_structure": "a calculated one from the Open Quantum Materials Database"}, "ground_state": {"method": "r²SCAN", "program": "dft", "energy_above_hull_meV_per_atom": 92, "magnetic_order": "antiferromagnetic"}, "notes_on_the_results": {"notes": ["Every transition is moved up by 2.46 eV, which makes the least direct gap 3.74 eV, as in HSE06. The band gap in HSE06 is 3.61 eV, and without phonons nothing is absorbed between the two.", "The transition across r²SCAN's least direct gap, at a point near k = (0, 0.55, 0.5), is weak: its Kane energy 2|p|²/m is 0.02 eV, as a mean over polarisations. No transition at that point up to 3.0 eV higher has a mean Kane energy of 1 eV.", "The polarisations' onsets lie close together: their spread, from where one reaches 1 per μm to where all do, is 0.03 eV.", "Up to 11 eV, the mean ε₂, smoothed, has peaks of 3.2 at 4.3 eV, 5.1 at 6.3 eV, 5.4 at 7.0 eV and 5.4 at 9.1 eV.", "The shift exceeds the gap that it corrects, so the strength of the absorption near the edge is uncertain. Where that absorption is strong, the index is uncertain too, even at long wavelengths. In a magnet one shift for all transitions is crude, and those within an ion's own shell, which colour many such crystals, are missing.", "The remaining notes are on the crystal's structure and ground state.", "Without a U, the gap in r²SCAN of a compound with moments on an open d shell can be several times too narrow."]}, "run_times": {"this_property": ["HSE06 single point with band energies (13 atoms, 50 k-points, bands at 4 k-points, spin-polarised): 2.1 min on 16 vCPUs (AMD EPYC).", "r²SCAN single point with independent-particle optics, 2 runs (13 atoms, 288 k-points, spin-polarised): 48 s (1 k-point for the optics, 32 empty bands) and 4.0 min (49 empty bands) on 16 vCPUs (AMD EPYC).", "Together these used 1.9 vCPU-hours."]}}